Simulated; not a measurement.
{"formula": "Sr4Nb2O9", "space_group": "P6_3/m", "property": "point defect", "of": {"defect": "Mn on Nb's site"}, "method": {"name": "HSE06 supercell at one k-point, with the atoms held where r²SCAN left them after a search in PBEsol, and corrected for its size", "program": "VASP 6.6.1, with our DFT code for the band gap and the permittivities, and pydefect 0.10.1 for the correction", "known_error": "Twelve levels of V to Ni in five semiconductors, none an oxide or halide, lay 0.2 eV too near the valence band on average and up to 0.75."}, "notes": ["Only the nearest neighbours are listed, so longer bonds may be left out.", "The remaining notes are on the crystal's structure and ground state.", "In a wide-gap oxide of Ti, V, Nb, Ta, Mo or W, the gap in r²SCAN is typically 0 to 15% below the measured edge of absorption, by our tests."], "caution": "Some of these results are doubtful; see the notes after them.", "structure": {"cell": {"a": 5.883, "c": 15.692}, "sites": [["Sr", "2a", 0, 0, 0.25], ["Sr", "2b", 0, 0, 0], ["Sr", "4f", "1/3", "2/3", 0.1389], ["Nb", "4f", "1/3", "2/3", 0.6542], ["O", "6h", 0.448, 0.0374, 0.25], ["O", "12i", 0.0826, 0.3501, 0.6032]], "relaxed_in": "r²SCAN", "starting_structure": "a calculated one from the Materials Project"}, "values": {"host_band_gap_eV": 5.42, "stable_charges": [1, 0, -1, -2], "transition_levels": [{"charges": "+1/0", "above_valence_band_eV": 0.61, "below_conduction_band_eV": 4.81}, {"charges": "0/-1", "above_valence_band_eV": 1.3, "below_conduction_band_eV": 4.12}, {"charges": "-1/-2", "above_valence_band_eV": 3.91, "below_conduction_band_eV": 1.5}]}, "ground_state": {"method": "r²SCAN", "program": "our DFT code", "energy_above_hull_meV_per_atom": 0, "magnetic_order": "none"}, "notes_on_the_results": {"notes": ["Charges from +2 to −2 were calculated, in a supercell of 90 atoms whose images lie 10.2 Å apart. There, at one mean-value k-point, away from Γ, VASP relaxed 28 defect structures with PBEsol, and then, with r²SCAN, the best at each charge that the defect held. A relaxation stops, often at its first step in the second functional, once it is predicted to gain under 4 meV more in the first or 8 meV in the second, and that gain is counted. One that runs out of steps may have up to 50 meV left. The size correction (after Kumagai and Oba) uses a static permittivity of 16.5 to 19.6 by axis. Of two sites it is on the one that is lowest at a charge of +2, by 0.01 eV in PBEsol. Its other charges were started only there, and on another site its levels may differ.", "VASP then ran HSE06 on five of the defect's structures and on the perfect cell, with the atoms held. Those are the states that were stable in r²SCAN or might become so, and the hybrid hasn't tested any other charge. The valence-band top is the perfect cell's highest level, moved by r²SCAN's step from its k-point to the true top, and the gap of 5.4 eV is HSE06's by our DFT code.", "As the Fermi level rises through the gap, the defect's charge goes from +1 to 0, then −1, then −2. (+1/0) lies 0.61 eV above the valence-band top and 4.81 eV below the conduction-band bottom. (0/−1) lies 1.30 eV above the valence-band top and 4.12 eV below the conduction-band bottom. (−1/−2) lies 3.91 eV above the valence-band top and 1.50 eV below the conduction-band bottom.", "Counting from the valence-band top, the study from r²SCAN's energies, in the same gap, has (+2/+1) at 0.21 eV; (+1/0) at 1.08 eV; (0/−1) at 1.77 eV; (−1/−2) at 4.44 eV.", "At a charge of +1, with one unpaired electron and 68% of the atoms' spin on one Mn, it has 5 O at 1.65 to 1.94 Å, where Nb had 6 O at 1.88 to 2.17 Å. At a charge of 0, with two unpaired electrons and 86% of the atoms' spin on one Mn, it has 6 O at 1.74 to 2.16 Å, where Nb had 6 O at 1.88 to 2.17 Å. At a charge of −1, with three unpaired electrons and 98% of the atoms' spin on one Mn, it has 6 O at 1.84 to 2.08 Å, where Nb had 6 O at 1.88 to 2.17 Å. At a charge of −2, with four unpaired electrons and 96% of the atoms' spin on one Mn, it has 5 O at 1.89 to 2.09 Å, where Nb had 6 O at 1.88 to 2.17 Å.", "At a charge of +1, HSE06 leaves a force of 1.2 eV/Å, net of any in the perfect cell, on an atom, so that state might gain up to some tenths of an eV by relaxing.", "At a charge of 0 at least one starting structure didn't settle, or rearranged the whole cell, and is left out. Where Mn has a partly filled d or f shell, its levels are less sure, since its structures and spins are r²SCAN's, and a hybrid too can misplace such a shell.", "In the study in r²SCAN, the last electron at a charge of −2 is bound hardly more deeply, if at all, than one that traps itself in the perfect crystal, which gains 0.85 eV with its self-interaction avoided. So it may belong or pass to the host, and that charge may not be stable. In such a compound of Nb, HSE06's gap may be too wide as well as too narrow, and the levels' depths err with it.", "The remaining notes are on the crystal's structure and ground state.", "The crystal's relaxation began in space group P-1 with 30 atoms in the primitive cell, and ended within 0.03 Å of the higher symmetry of space group P6_3/m."]}, "run_times": {"this_property": ["Our DFT code, r²SCAN single point, 2 runs (30 atoms): 16 s (24 k-points) and 48 s (112 k-points) on 16 vCPUs (Intel Xeon).", "Our DFT code, HSE06 single point with band energies (30 atoms, 16 k-points, bands at 1 k-point): 4.0 min on 16 vCPUs (Intel Xeon).", "Our DFT code, r²SCAN single point with band energies (30 atoms, 50 k-points, bands at 4 k-points): 13 s on 16 vCPUs (Intel Xeon).", "Our DFT code, r²SCAN DFPT Γ-point phonons, permittivity and Born charges with their ground state (30 atoms, 24 k-points, 32-point k-mesh for the field's response in a reduced basis): 37 min on 16 vCPUs (Intel Xeon).", "pydefect, finite-size charge corrections, 29 runs: 2 to 3 s each on 4 vCPUs, summing to 78 s.", "Its runs, timed or not, include those on the perfect crystal, and the semilocal search for the defect's structures."]}}